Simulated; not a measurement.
{"formula": "ScMgPdAu", "space_group": "F-43m", "property": "optical response and colour of a metal", "method": {"name": "r²SCAN", "program": "dft", "known_error": "In our tests on 21 metals, its reflectance near 633 nm missed the measured one by 4 percentage points in the median, but by 19 to 28 in copper, TiN and AuAl₂, and in an earlier test by 38 in VN."}, "notes": ["The spectrum is that of independent particles, without local fields or spin–orbit coupling. The free electrons' damping isn't calculated, but taken as 0.1 eV. The transitions between bands are smeared by 0.1 eV, and their lifetimes, which would smooth peaks and dips, are left out.", "A reflectance is a flat surface's at normal incidence, and the colour is that of its mirror reflection in daylight. They and ε are means over polarisations. The film is free-standing and has that mean ε, and the sunlight is AM1.5G. The sphere is far smaller than the wavelength, and a value for a range is a mean over photon energy. The dip is the lowest clear local minimum from 390 to 750 nm, and its place is only rough.", "r²SCAN puts the filled d bands of Au too high, so any transitions from them begin too low, in a true metal by some tenths of an eV.", "The lowest plasmon is taken as the first energy at which ε₁ rises through zero with an ε₂ under 2, or under 5 if that zero is sharp. The strongest peak of energy loss can lie far higher. Over 8 eV ε₁ often grazes zero, so the plasmon can be many eV wide, and another zero could have counted. Its energy hasn't been tested against measurement."], "structure": {"cell": {"a": 6.553}, "sites": [["Sc", "4a", 0, 0, 0], ["Mg", "4b", 0.5, 0.5, 0.5], ["Pd", "4c", 0.25, 0.25, 0.25], ["Au", "4d", 0.75, 0.75, 0.75]], "relaxed_in": "r²SCAN", "starting_structure": "a calculated one from the Open Quantum Materials Database"}, "values": {"unscreened_plasma_energy_of_free_electrons_eV": 6.59, "lowest_plasmon_eV": 11.32, "interband_onset_eV": null, "reflectance_percent": {"450 nm": 39, "550 nm": 45, "633 nm": 66, "650 nm": 70}, "permittivity_at_633_nm": {"ε1": -6.5, "ε2": 5.2}, "dip_in_reflectance": {"wavelength_nm": 400, "reflectance_percent": 31}, "interband_ε2": {"0.5 eV": 132, "0.75 eV": 32, "1 eV": 10, "1.25 eV": 5.0, "1.5 eV": 3.4, "2 eV": 4.7, "3 eV": 6.1, "5 eV": 6.1}, "plasmonic_quality_−ε1/ε2_at_633_nm": 1.2, "colour_CIELAB": {"L*": 76, "a*": 11, "b*": 12, "C*": 16}, "sunlight_absorbed_by_an_opaque_piece_percent": 28, "daylight_through_a_10_nm_film_percent": 54, "absorption_of_a_small_sphere_in_water_um2_per_um3": {"400 to 700 nm": 34, "700 to 1350 nm": 2.5}, "mean_interband_ε2_from_800_to_2500_nm": 26}, "ground_state": {"method": "r²SCAN", "program": "dft", "energy_above_hull_meV_per_atom": 5, "magnetic_order": "none"}, "notes_on_the_results": {"notes": ["The mean ε₁ first rises through zero at 2.96 eV, but with an ε₂ of 6.4 that is too damped to count as a plasmon. The lowest zero that is sharp, or has little loss, is the plasmon at 11.32 eV.", "Up to 8 eV, the mean ε₂ of the transitions between bands has local peaks of 140 at 0.4 eV, 8.8 at 3.4 eV and 9.1 at 5.6 eV. It is already over 1 at 0.3 eV, the lowest energy that is looked at, so no onset is given. A clear window, in which it stays under 1 just above the plasmon, is looked for only where the plasmon lies under 5 eV.", "Between 0.5 and 5 eV, a small sphere of it in water absorbs with its most prominent peak at 2.16 eV, where its cross-section for each volume is 42 μm² per μm³ and ε is −3.7 + 5.5i. By 5 eV that cross-section has risen further, to 51. The sphere's plasmon needs ε₁ near −3.5 and a small ε₂."]}, "run_times": {"this_property": ["r²SCAN single point with independent-particle optics (4 atoms, 1,024 k-points, 63 bands, k·p interpolation between the k-points): 27 s on 4 vCPUs (AMD EPYC)."]}}